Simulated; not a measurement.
{"material": "amorphous Sc₀.₆Zr₀.₄O₁.₇ on SiGe", "family": "amorphous insulators on silicon, germanium and other cubic channels", "design": {"channel": "SiGe", "host": "Sc", "guest": "Zr", "share": 0.4, "nitrogen": 0}, "what": "one cell of amorphous Sc₀.₆Zr₀.₄O₁.₇", "formula": "Sc24Zr16O68", "method": "Quenched from the melt with the learned potential PET-MAD, which also gave the vibrations, and relaxed with its cell in r²SCAN (our DFT code). The gap with vibrations is from one snapshot, so its difference from the gap at rest is noisy. A gap is at Γ. It passes over one filled level for every 20 anions, and up to as many empty ones that are spread over fewer than ten atoms. The optical permittivity is from r²SCAN in VASP.", "check_against_measurements": {"summary": "This method failed its check, against internal photoemission from one group on 12 channels and photoemission from seven groups on silicon. Between channels, a change in the insulator's conduction edge over the channel's valence edge was 0.68 eV off (root mean square), where 0.5 was allowed and predicting no change gives 0.70. A change of insulator was 0.69 eV off for electrons, against 0.64, and 0.87 for holes, against 0.92. Without silica, both were about twice as far off as predicting no change. Against internal photoemission, the conduction edges of insulators other than silica lay 0.5 eV too low on silicon, on average, and 0.5 eV too high on germanium. Barriers for holes were 0.7 eV too high on average, and Al₂O₃'s and HfO₂'s on silicon 0.9 to 2.3 eV too high. Nine of the alloy channels weren't compared, SiGe among them. The channel's gap, which the barrier for electrons subtracts, is unchecked, as are the density, the permittivity and the bonds.", "properties": {}}, "caveats": ["By our own rule, a cell is partly crystallised if its cations' strongest Bragg peak is over half a perfect crystal's. Glassy ones have 0.15 to 0.4 of it, and some lie between.", "The hybrid's gaps of these glasses can miss those of real films by about 2 eV either way. Silica's is 9.9 eV against a measured 8.9 (Afanas'ev and Stesmans, 2000)."], "quench_ps": 13.8, "partly_crystallised": false, "density_g_cm3": 4.263, "optical_permittivity_zz": 4.24, "gap_ev": {"r2scan": 4.267, "hse06": 5.387, "dielectric_dependent_pbe0": 6.021, "dielectric_dependent_pbe0_with_vibrations": 5.583}, "cations": {"Sc": {"anions_around": 5.917, "median_bond_angstrom": 2.104}, "Zr": {"anions_around": 6.188, "median_bond_angstrom": 2.124}}, "largest_force_left_ev_angstrom": 0.032, "structure_from_learned_potential": {"lattice_angstrom": [[11.249, 0.0, 0.0], [0.0, 11.249, 0.0], [0.0, 0.0, 11.249]], "sites_fractional": [["O", 0.6738, 0.2182, 0.0641], ["O", 0.8187, 0.123, 0.8729], ["Sc", 0.5483, 0.0833, 0.0139], ["O", 0.2963, 0.9838, 0.3267], ["O", 0.6468, 0.7031, 0.3364], ["O", 0.1886, 0.5619, 0.5454], ["O", 0.956, 0.1788, 0.6915], ["O", 0.6523, 0.5833, 0.6659], ["O", 0.8554, 0.8355, 0.0787], ["Sc", 0.5401, 0.2983, 0.7856], ["O", 0.9476, 0.4145, 0.3402], ["Zr", 0.5196, 0.0108, 0.724], ["O", 0.2061, 0.2036, 0.2234], ["Zr", 0.2828, 0.8128, 0.646], ["O", 0.1795, 0.3155, 0.6549], ["Zr", 0.707, 0.7572, 0.7015], ["O", 0.6738, 0.2996, 0.6744], ["Zr", 0.2301, 0.6708, 0.9047], ["Zr", 0.1054, 0.6762, 0.2085], ["O", 0.4965, 0.8276, 0.643], ["O", 0.949, 0.0522, 0.0379], ["O", 0.827, 0.2577, 0.503], ["Zr", 0.8563, 0.2094, 0.0512], ["Sc", 0.858, 0.4974, 0.216], ["Zr", 0.5183, 0.7743, 0.4665], ["Sc", 0.538, 0.2267, 0.5153], ["O", 0.187, 0.824, 0.812], ["O", 0.8512, 0.0124, 0.5465], ["Zr", 0.8693, 0.6594, 0.98], ["O", 0.6281, 0.1467, 0.361], ["Sc", 0.2626, 0.1564, 0.6662], ["Sc", 0.2036, 0.132, 0.3854], ["Zr", 0.6047, 0.5186, 0.3388], ["Sc", 0.7578, 0.4348, 0.577], ["Sc", 0.2697, 0.9651, 0.888], ["O", 0.0412, 0.0117, 0.3477], ["O", 0.4369, 0.0191, 0.1432], ["O", 0.8769, 0.7254, 0.6114], ["O", 0.9741, 0.677, 0.3486], ["Sc", 0.5014, 0.8065, 0.9682], ["O", 0.4628, 0.5934, 0.4266], ["O", 0.4224, 0.4297, 0.7211], ["Zr", 0.5684, 0.3681, 0.0755], ["Sc", 0.7077, 0.9905, 0.4435], ["O", 0.1184, 0.2898, 0.4171], ["O", 0.7752, 0.5449, 0.4205], ["O", 0.7009, 0.3982, 0.2219], ["Sc", 0.2898, 0.6191, 0.4086], ["Sc", 0.3854, 0.6271, 0.127], ["O", 0.8026, 0.8873, 0.3062], ["Sc", 0.2577, 0.2152, 0.0625], ["O", 0.8687, 0.4941, 0.9298], ["O", 0.2152, 0.0365, 0.0441], ["Sc", 0.7683, 0.2583, 0.3383], ["O", 0.9944, 0.2746, 0.9295], ["O", 0.1732, 0.4943, 0.8459], ["O", 0.5453, 0.9187, 0.3696], ["O", 0.1704, 0.3682, 0.0742], ["Zr", 0.0415, 0.444, 0.9729], ["Sc", 0.8071, 0.9417, 0.9138], ["O", 0.3857, 0.1774, 0.4341], ["O", 0.5214, 0.7473, 0.1342], ["O", 0.5789, 0.4315, 0.9129], ["O", 0.5795, 0.1383, 0.8457], ["O", 0.7516, 0.6332, 0.1287], ["O", 0.6211, 0.0758, 0.5826], ["Sc", 0.0228, 0.5322, 0.4541], ["Sc", 0.0092, 0.2833, 0.5563], ["O", 0.6898, 0.9389, 0.7643], ["O", 0.2073, 0.6062, 0.0707], ["O", 0.9692, 0.9459, 0.8088], ["O", 0.1967, 0.1275, 0.8326], ["O", 0.9859, 0.5793, 0.1118], ["Sc", 0.4597, 0.0619, 0.3139], ["O", 0.0927, 0.8544, 0.1723], ["Sc", 0.5126, 0.5725, 0.8014], ["Sc", 0.0998, 0.3538, 0.2506], ["O", 0.3327, 0.777, 0.4793], ["Sc", 0.7795, 0.1364, 0.6753], ["O", 0.4402, 0.1882, 0.6733], ["Sc", 0.0202, 0.9699, 0.5188], ["O", 0.1064, 0.8308, 0.5972], ["O", 0.3261, 0.6543, 0.7351], ["O", 0.3292, 0.9797, 0.6983], ["O", 0.9438, 0.4473, 0.5904], ["Zr", 0.0125, 0.1176, 0.843], ["O", 0.6895, 0.8218, 0.5262], ["O", 0.6012, 0.7198, 0.8529], ["Zr", 0.9424, 0.9691, 0.2041], ["O", 0.3124, 0.8171, 0.01], ["O", 0.411, 0.6213, 0.9504], ["O", 0.0379, 0.674, 0.9], ["O", 0.438, 0.2504, 0.0435], ["Zr", 0.6931, 0.7976, 0.175], ["O", 0.649, 0.9254, 0.0339], ["O", 0.2835, 0.7255, 0.2511], ["Sc", 0.0001, 0.7833, 0.748], ["O", 0.9357, 0.3542, 0.1279], ["O", 0.4853, 0.4885, 0.1905], ["Sc", 0.816, 0.722, 0.4366], ["O", 0.8313, 0.7656, 0.8391], ["O", 0.1607, 0.5272, 0.3114], ["O", 0.1417, 0.0908, 0.5544], ["Zr", 0.2524, 0.47, 0.6886], ["O", 0.853, 0.1385, 0.2269], ["O", 0.6139, 0.3812, 0.4523], ["Zr", 0.2729, 0.9168, 0.1664], ["O", 0.4502, 0.9646, 0.8952]]}, "structure_after_r2scan": {"lattice_angstrom": [[10.942, -0.196, -0.075], [-0.196, 11.271, -0.115], [-0.075, -0.115, 11.459]], "sites_fractional": [["O", 0.675, 0.2237, 0.0642], ["O", 0.8263, 0.1304, 0.88], ["Sc", 0.5484, 0.0867, 0.0106], ["O", 0.2941, 0.9905, 0.3168], ["O", 0.6487, 0.6983, 0.3298], ["O", 0.183, 0.5587, 0.5451], ["O", 0.9624, 0.1818, 0.7004], ["O", 0.6535, 0.5819, 0.6804], ["O", 0.8562, 0.8278, 0.0762], ["Sc", 0.5482, 0.3022, 0.7815], ["O", 0.9261, 0.4039, 0.3396], ["Zr", 0.5192, 0.015, 0.7226], ["O", 0.1699, 0.1935, 0.2133], ["Zr", 0.2893, 0.8077, 0.6452], ["O", 0.1808, 0.3127, 0.6561], ["Zr", 0.7014, 0.7657, 0.6996], ["O", 0.6856, 0.2983, 0.6721], ["Zr", 0.2289, 0.6727, 0.9008], ["Zr", 0.1014, 0.6794, 0.2091], ["O", 0.4945, 0.8303, 0.6371], ["O", 0.9441, 0.0462, 0.039], ["O", 0.8385, 0.2126, 0.4933], ["Zr", 0.8622, 0.2093, 0.0543], ["Sc", 0.8531, 0.5048, 0.2136], ["Zr", 0.5164, 0.7789, 0.4571], ["Sc", 0.5457, 0.2241, 0.5134], ["O", 0.1907, 0.8195, 0.8038], ["O", 0.8576, 0.9927, 0.5618], ["Zr", 0.864, 0.6506, 0.9697], ["O", 0.6324, 0.1483, 0.3617], ["Sc", 0.2641, 0.1569, 0.6676], ["Sc", 0.2024, 0.1378, 0.3777], ["Zr", 0.601, 0.514, 0.3465], ["Sc", 0.75, 0.4525, 0.5927], ["Sc", 0.2664, 0.9657, 0.8852], ["O", 0.0383, 0.0115, 0.3511], ["O", 0.4466, 0.0119, 0.1408], ["O", 0.8723, 0.7241, 0.6143], ["O", 0.9602, 0.6666, 0.3377], ["Sc", 0.5001, 0.8125, 0.9695], ["O", 0.4601, 0.592, 0.4302], ["O", 0.4215, 0.4281, 0.7226], ["Zr", 0.5624, 0.3682, 0.0784], ["Sc", 0.7183, 0.0001, 0.4439], ["O", 0.1206, 0.2985, 0.4163], ["O", 0.7726, 0.5517, 0.4382], ["O", 0.6948, 0.4013, 0.2285], ["Sc", 0.283, 0.6142, 0.4088], ["Sc", 0.3813, 0.6209, 0.1264], ["O", 0.8027, 0.8917, 0.3022], ["Sc", 0.233, 0.2203, 0.0558], ["O", 0.8815, 0.4846, 0.9219], ["O", 0.2154, 0.0338, 0.0413], ["Sc", 0.7835, 0.262, 0.3402], ["O", 0.039, 0.2626, 0.9626], ["O", 0.174, 0.4913, 0.8481], ["O", 0.5478, 0.9223, 0.3676], ["O", 0.1864, 0.3862, 0.0985], ["Zr", 0.0565, 0.4529, 0.9883], ["Sc", 0.8135, 0.9397, 0.9218], ["O", 0.3893, 0.1838, 0.4232], ["O", 0.517, 0.751, 0.1322], ["O", 0.5751, 0.4298, 0.9177], ["O", 0.5795, 0.1447, 0.8438], ["O", 0.7419, 0.6249, 0.1145], ["O", 0.6241, 0.072, 0.5806], ["Sc", 0.0087, 0.524, 0.4526], ["Sc", 0.0119, 0.272, 0.5556], ["O", 0.6965, 0.9481, 0.7631], ["O", 0.1954, 0.6091, 0.0645], ["O", 0.9816, 0.9482, 0.8186], ["O", 0.2082, 0.1311, 0.8345], ["O", 0.9775, 0.5872, 0.1064], ["Sc", 0.4664, 0.0647, 0.3083], ["O", 0.0918, 0.8557, 0.1771], ["Sc", 0.5096, 0.5716, 0.8108], ["Sc", 0.0911, 0.351, 0.2528], ["O", 0.3268, 0.7751, 0.4761], ["Sc", 0.7848, 0.1266, 0.6797], ["O", 0.446, 0.1878, 0.6669], ["Sc", 0.0265, 0.966, 0.5177], ["O", 0.1078, 0.8305, 0.596], ["O", 0.3294, 0.6516, 0.737], ["O", 0.3268, 0.9807, 0.6946], ["O", 0.938, 0.4356, 0.5861], ["Zr", 0.0182, 0.122, 0.8489], ["O", 0.6873, 0.8218, 0.5236], ["O", 0.5914, 0.7312, 0.8465], ["Zr", 0.9449, 0.9712, 0.2035], ["O", 0.3083, 0.819, 0.0031], ["O", 0.4091, 0.6203, 0.954], ["O", 0.0358, 0.6775, 0.8945], ["O", 0.4286, 0.245, 0.0499], ["Zr", 0.6952, 0.7914, 0.1713], ["O", 0.6529, 0.9284, 0.0305], ["O", 0.2851, 0.7217, 0.2485], ["Sc", 0.0001, 0.7865, 0.7477], ["O", 0.9344, 0.3662, 0.1253], ["O", 0.4798, 0.4877, 0.1935], ["Sc", 0.8153, 0.7255, 0.4392], ["O", 0.8283, 0.7678, 0.8385], ["O", 0.146, 0.5297, 0.3111], ["O", 0.1414, 0.1011, 0.5468], ["Zr", 0.2492, 0.4711, 0.6889], ["O", 0.8621, 0.1456, 0.2232], ["O", 0.6182, 0.3826, 0.4617], ["Zr", 0.2765, 0.9179, 0.1595], ["O", 0.4506, 0.9657, 0.8906]]}, "run_times": ["r²SCAN and HSE06 on the channel's crystal in our DFT code (8 atoms): 40 s on 16 vCPUs (AMD EPYC).", "melt, quench and vibrations of the glass with PET-MAD, 6 runs (108 atoms): 1,836 to 2,384 s each on 4 vCPUs (AMD EPYC).", "r²SCAN relaxation of the glass in our DFT code, 6 runs (108 atoms): 117 to 609 s each on 16 vCPUs (AMD EPYC, Intel Xeon).", "levels of the glass in our DFT code, once with HSE06 and twice with dielectric-dependent PBE0, 6 runs (108 atoms): 247 to 283 s each on 16 vCPUs (AMD EPYC).", "melt and quench of the insulator on the channel with PET-MAD, 10 runs (220 atoms): 506 to 2,006 s each on 16 vCPUs (AMD EPYC, Intel Xeon).", "r²SCAN relaxation of the stack in our DFT code, 10 runs (220 atoms): 151 to 475 s each on 16 vCPUs (AMD EPYC, Intel Xeon)."]}